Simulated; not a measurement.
{"formula": "CsKReF6", "space_group": "P-31c", "property": "effective masses", "method": {"name": "r²SCAN without spin–orbit coupling or phonons, as the bare bands' conductivity masses, averaged over each edge's carriers at 300 K", "program": "The DFT code and BoltzTraP2 26.3.1"}, "notes": ["A carrier's mass is the harmonic mean over directions.", "The distance to the next band is the least at one k-point, among the states within 0.1 eV of the edge.", "A density-of-states mass is that of one band with both spins which would hold as many carriers.", "Spin–orbit coupling on its heavy atoms can change the masses markedly.", "The moments are held in their order, which a real crystal may have lost at 300 K. Another order, even of nearly the same energy, can halve or double a heavy mass.", "Values are capped at 50 mₑ. A heavier mass is only rough, and the interpolation's noise can make it far too light.", "The remaining notes are on the crystal's structure and ground state.", "With spin–orbit coupling a gap in r²SCAN is usually too narrow, so it needn't be nearer the real one than the gap without.", "The magnetic orders were compared without spin–orbit coupling, which is strong on Re, and can change which is lowest.", "r²SCAN can choose the wrong magnetic order, or give one to a crystal that really has none."], "caution": "Some of these results are doubtful; see the notes after them.", "values": {"electron_mass_mₑ": "over 50", "electron_masses_by_direction_mₑ": {"in the ab plane": "over 50", "along c": "over 50"}, "electron_density_of_states_mass_mₑ": 30, "effective_density_of_conduction_states_at_300_K_per_cm3": 4.1e+21, "conduction_bottom_at": "Γ", "distance_to_the_next_conduction_band_of_its_spin_eV": 0.0, "distance_to_the_conduction_bottom_of_the_other_spin_eV": 0.89, "hole_mass_mₑ": "over 50", "hole_masses_by_direction_mₑ": {"in the ab plane": "over 50", "along c": "over 50"}, "hole_density_of_states_mass_mₑ": 30, "effective_density_of_valence_states_at_300_K_per_cm3": 4.2e+21, "valence_top_at": "Γ", "distance_to_the_next_valence_band_of_its_spin_eV": 0.0, "distance_to_the_valence_top_of_the_other_spin_eV": "over 3"}, "structure": {"cell": {"a": 6.388, "c": 11.46}, "sites": [["Cs", "2b", 0, 0, 0], ["K", "2c", "1/3", "2/3", 0.25], ["Re", "2d", "2/3", "1/3", 0.25], ["F", "12i", 0.077, 0.4145, 0.6536]], "relaxed_in": "r²SCAN", "starting_structure": "a calculated one from the Alexandria database"}, "ground_state": {"method": "r²SCAN", "program": "dft", "energy_above_hull_meV_per_atom": 43, "magnetic_order": "ferromagnetic", "kind_of_order_is_decided_in_this_method": false}, "notes_on_the_results": {"notes": ["Electrons, whose edge lies at Γ: 270 mₑ in the ab plane and 210 along c, with a harmonic mean of 240. Their density-of-states mass, that of one band with both spins which would hold as many carriers as all their valleys do, is 29.8 mₑ. At the edge's own wavevector, the next band of its spin lies 0.02 eV higher. Among the states within 0.1 eV of the edge, that vertical distance falls to zero. The other spin's edge lies about 0.89 eV higher.", "Holes, whose edge lies at Γ: 160 mₑ in the ab plane and 110 along c, with a harmonic mean of 140. Their density-of-states mass, that of one band with both spins which would hold as many carriers as all their valleys do, is 30.4 mₑ. Two bands of one spin meet at the edge, to within 5 meV. The other spin's edge lies about 3.83 eV lower.", "The interpolation failed our checks on a uniform k-mesh of 196 points, so these masses are from one of 1,183, with any finer points near the band edges.", "A check of the slopes at some points suggests that the interpolation makes the electrons about 10% too heavy.", "A check of the slopes at some points suggests that the interpolation makes the holes about 11% too heavy.", "The remaining notes are on the crystal's structure and ground state.", "The magnetic order is undecided, since the lowest states are too close to rank with confidence.", "Without a U, the gap in r²SCAN of a compound with moments on an open d shell can be several times too narrow."], "on_the_method": {"known_error": "We have no test on magnets or on bands as narrow as its electrons' and holes', whose masses depend strongly on the functional, and whose real carriers often hop as small polarons."}}, "run_times": {"this_property": ["r²SCAN single point with band energies, 13 runs (18 atoms, 144 k-points, spin-polarised): from 15 s (bands at 24 k-points) to 2.1 min (bands at 320 k-points) on 16 vCPUs (Intel Xeon), summing to 11 min.", "BoltzTraP2, band interpolation and Boltzmann transport, 3 runs (18 atoms, 12 bands): from 3 s (31 irreducible k-points) to 12 s (291 irreducible k-points) on 4 vCPUs (AMD EPYC), summing to 19 s.", "Together these used 2.9 vCPU-hours."]}}